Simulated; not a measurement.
{"formula": "Ba7Ca2", "space_group": "P-62m", "property": "a calculation that gave no result", "of": {"calculation": "a calculation of field gradients", "settings": {"element": "Ba", "spin_orbit": false}}, "method": {"name": "a calculation of field gradients, for the crystal as relaxed in r²SCAN", "program": "dft"}, "caution": "The crystal's structure or ground state is in some doubt; see the notes after the results.", "structure": {"cell": {"a": 12.166, "c": 4.316}, "sites": [["Ba", "1a", 0, 0, 0], ["Ba", "3f", 0.3572, 0, 0], ["Ba", "3g", 0.682, 0, 0.5], ["Ca", "2d", "1/3", "2/3", 0.5]], "relaxed_in": "r²SCAN", "starting_structure": "a calculated one from the Alexandria database"}, "ground_state": {"method": "r²SCAN", "program": "dft", "energy_above_hull_meV_per_atom": 31, "magnetic_order": "antiferromagnetic"}, "notes_on_the_results": {"notes": ["The electrons settled in another state when they were calculated again.", "The remaining notes are on the crystal's structure and ground state.", "Another structure of this formula, one from Alexandria in space group P-31m, lies 16 meV per atom below the crystal.", "DFT often gives a metal weak moments that the real one lacks, so this one's may not be real.", "In its magnetic order, a distortion strains the crystal by up to 1.1% and shifts atoms by up to 0.06 Å, which is averaged out in the structure that is given."]}, "run_times": {"this_calculation": ["r²SCAN single point with electric field gradients, 3 runs (18 atoms, spin-polarised): from 8.9 min to 28 min (both of those: 96 k-points) on 16 vCPUs (AMD EPYC), summing to 63 min."]}}